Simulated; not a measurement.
{"step": "Al(CH3)2Cl* + ZrBr4* → Al(CH3)2BrCl* + ZrBr3*", "face": "D0₂₃-ZrAl₃(110)", "about": "Part of a network of reactions for the thermal atomic layer deposition of ZrAl3 on itself. The slab was cut from the crystal at rev-vdW-DF2's lattice (a = 4.007, c = 17.296 Å), and is 8.6 Å thick, with its lowest 57% of atoms held and Al outermost. In rev-vdW-DF2 it had the lowest surface energy of 26 endings of 5 low-index faces that aren't polar, each in its smallest cell, at chemical potentials midway between those of the film's equilibria with its two neighbouring solids. In rev-vdW-DF2's tests of this slab with Cl, CO and an adatom, a finer k-mesh than the energies' moved an energy of adsorption by up to 0.03 eV (1.9%), a wider cell (where the site was the same) by 0.01 eV (0.7%), and more held layers by 0.05 eV (3.6%), where the percentages are of those energies' mean size. The film is taken to be this form of the crystal, though it may grow in another, or be amorphous.", "method": "Plane-wave PAW DFT in our DFT code. rev-vdW-DF2 made the structures and vibrations, from starts that learned potentials proposed, and r²SCAN+rVV10, optB88-vdW and RPBE are single points on those structures. optB88-vdW is close kin to rev-vdW-DF2, so their agreement shows little, and RPBE has no dispersion, so it binds large fragments too weakly. A star marks what is adsorbed. Each fragment is alone in its cell on a clean face, where a film that grows is crowded and rough. Energies are electronic, with no zero-point energy unless they say so. The slab is Al66Zr18, with its lowest 48 atoms held, in a cell of 1.47 nm² by 27.5 Å, with a dipole correction. Its k-mesh is 2×2 shifted for structures and 3×3 shifted for energies, which are extrapolated from a Gaussian smearing of 0.2 eV. Each energy had a search for lower electronic states. rev-vdW-DF2's also tested for a magnet, and the other methods have spin only where it found one. Wavenumbers are with the slab held still, so by the reduced mass the stretch of a bond to one of its atoms is too low, by up to about half where that atom is much the lighter. Reactants and products are each at their lowest found, and apart, from runs that aren't among those timed here. For a metal complex that any cycle doses, a whole silane, H2, O2, O3 and N2O, that is only among the forms in which it lands from the gas. Atoms count as bonded within 1.22 times the sum of their covalent radii plus 0.1 Å, and hollows of different stacking aren't told apart.", "search": "The learned potential PET-MAD began 36 scans and 80 guesses with the bonds half made, and refined the lowest. Another learned potential climbed from 32 copies of the lowest tops. DFT tried 4 of the lowest paths, and a lower one may exist. Moves between sites and conformers are taken to be faster than the step. One calculator jumped between all these structures, which is the likely cause of any warning on its trajectory's energy.", "known_errors": ["Against 15 barriers of small molecules on Ru, Rh, Ir and NiAl, derived from measurements (three are those of functionals that match molecular beams, one of them RPBE), the mean absolute error was 0.41 eV (46% of the mean size) in rev-vdW-DF2, 0.50 (55%) in r²SCAN+rVV10, 0.35 (39%) in optB88-vdW and 0.16 (18%) in RPBE. On average rev-vdW-DF2 put the 7 from the gas 0.56 eV (77%) too low, the 5 splittings on the surface 0.29 eV (31%) too low and the 3 recombinations 0.28 eV (22%) too high. In rev-vdW-DF2, 29 differences between them of over 0.2 eV (0.87 on average) were 58% off, and 86% had the right sign. So rev-vdW-DF2 missed our pass mark (0.2 eV and 25%, with differences under 50% off and 85% right in sign). RPBE met it. Trends between faces are barely tested. No measured case had a halogen, a precursor or a large ligand, or was on Mo or a silicide.", "In all 26 whole reactions that were checked against tabulated enthalpies (of metal halides, carbonyls and RuO₄), all four methods put the way from the gaseous precursor to the film too far uphill, by a mean 1.6 to 1.9 eV a molecule (47% to 57% of the mean size). Their spread doesn't show this error, and how it's shared among the steps is unknown.", "A random 162 steps were searched again on PET-MAD alone, about three times as hard and from another seed. In rev-vdW-DF2 its top was over 0.1 eV lower (about 14% of a typical barrier) in 24, and that much higher in 11. Only 10 of the lower ones were converged saddles that lead to the products, and those were at most 0.5 eV lower.", "As a test of the program alone, VASP made r²SCAN+rVV10 single points on the same structures for 1099 steps of smaller fragments without spin. Its barriers differed from our DFT code's by a mean 0.004 eV (0.6% of their mean size), and by at most 0.03."], "outcome": "The top is a saddle that was converged on DFT's forces, with a negative curvature along its mode. DFT relaxations from its two sides gave the structures before and after it. Those could stop at 0.05 eV/Å, so either may be a shelf and no true minimum. It's the highest point of a path of several stages, not all of which DFT followed.", "top_above_the_reactants_eV": {"r²SCAN+rVV10": 1.95, "optB88-vdW": 1.65, "RPBE": 1.8}, "reaction_energy_eV": {"rev-vdW-DF2": 0.81, "r²SCAN+rVV10": 0.98, "optB88-vdW": 0.67, "RPBE": 0.43, "range": "0.55 eV, 76% of their mean size (0.31 eV without RPBE)", "signs": "agree"}, "rates": {"about": "By transition-state theory, at kT/h over the highest in free energy of the top and the two sides, with no tunnelling, diffusion or count of equivalent paths. Where two fragments meet, a constant is per site, and is to be multiplied by both coverages. The adsorbate's atoms vibrate harmonically on a rigid slab, with imaginary modes and those under 50 cm⁻¹ raised to that, which understates the entropy of what is loosely bound.", "°C": [200, 300, 400], "forward": {"rev-vdW-DF2_zero_point_change_to_the_top_eV": 0.01, "rev-vdW-DF2_prefactor_over_the_top_at_300_°C_per_s": "2.8e+13", "log10_rate_constant_per_s": {"rev-vdW-DF2": [-5.8, -2.4, 0.0], "r²SCAN+rVV10": [-7.4, -3.8, -1.2], "optB88-vdW": [-4.2, -1.1, 1.0], "RPBE": [-5.8, -2.4, -0.1], "range": [3.2, 2.7, 2.2], "range_without_RPBE": [3.2, 2.7, 2.2]}}, "backward": {"rev-vdW-DF2_zero_point_change_to_the_top_eV": 0.0, "rev-vdW-DF2_prefactor_over_the_top_at_300_°C_per_s": "1.2e+12", "log10_rate_constant_per_s": {"rev-vdW-DF2": [1.7, 3.5, 4.8], "r²SCAN+rVV10": [1.8, 3.6, 4.8], "optB88-vdW": [1.7, 3.5, 4.8], "RPBE": [-2.5, 0.1, 1.9], "range": [4.3, 3.5, 2.9], "range_without_RPBE": [0.1, 0.1, 0.0]}}}, "in_rev-vdW-DF2": {"apart": {"Al(CH3)2Cl*": "Al to 3 Al and 1 Zr; C to 1 Al; Cl to 1 Al", "ZrBr4*": "Zr to 4 Al and 1 Zr; Br to 1 Al (×4)", "Al(CH3)2BrCl*": "Br to 1 Al; Cl to 1 Al", "ZrBr3*": "Zr to 4 Al and 1 Zr; Br to 1 Al (×3)"}, "along_the_path": {"before": {"eV_against_the_top_on_the_structures_mesh": -0.6, "parting_Zr11–Br12_Å": 2.6, "forming_Al1–Br12_Å": 5.01, "bonded": "Al to 1 Al; Cl to 1 Al; Zr to 4 Al and 1 Zr; Br to 1 Al (×3)"}, "top": {"eV_against_the_top_on_the_structures_mesh": 0.0, "parting_Zr11–Br12_Å": 2.71, "forming_Al1–Br12_Å": 3.14, "bonded": "Cl to 1 Al; Zr to 4 Al and 1 Zr; Br to 1 Al (×3)"}, "after": {"eV_against_the_top_on_the_structures_mesh": -0.95, "parting_Zr11–Br12_Å": 3.04, "forming_Al1–Br12_Å": 2.4, "bonded": "Cl to 1 Al; Zr to 4 Al and 1 Zr; Br to 1 Al (×3)"}}, "at_the_top": {"bonds_to_the_slab_Å": {"Cl10–Al(s)": [2.35], "Zr11–Al(s)": [3.27, 3.31, 3.31, 3.33], "Zr11–Zr(s)": [3.31], "Br13–Al(s)": [2.63], "Br14–Al(s)": [2.46], "Br15–Al(s)": [2.55]}, "own_bonds_Å": {"Al1–C2": 1.95, "Al1–C6": 1.96, "Al1–Cl10": 2.34, "Cl10–Zr11": 2.88, "Zr11–Br12": 2.71, "Zr11–Br13": 2.65, "Zr11–Br14": 2.75, "Zr11–Br15": 2.74}, "bader_charge_e": -1.26, "bader_charges_e": {"Al1": 2.12, "C2": -0.74, "C6": -0.74, "Cl10": -0.91, "Zr11": 1.64, "Br12": -0.62, "Br13": -0.67, "Br14": -0.72, "Br15": -0.69}, "work_function_eV": {"clean": 4.21, "with_it": 4.54}, "d_band_centre_of_the_bonded_atoms_when_clean_eV": 1.24, "largest_move_of_a_slab_atom_Å": 0.14, "wavenumbers_cm-1": "143i 21i 22 30 35 44 57 61 69 80 84 87 95 96 99 111 125 136 147 154 165 177 190 196 198 233 285 559 596 619 662 703 721 1160 1185 1376 1376 1395 1399 2925 2933 3001 3003 3020 3040", "structure_Å": "Al1 0.00 0.00 3.11; C2 -1.52 0.66 4.14; H3 -1.83 1.67 3.84; H4 -1.26 0.69 5.22; H5 -2.38 -0.02 4.03; C6 0.57 -1.86 2.94; H7 1.01 -2.18 3.90; H8 1.31 -2.04 2.15; H9 -0.31 -2.48 2.73; Cl10 0.97 1.97 2.31; Zr11 3.69 1.08 1.93; Br12 2.79 0.56 4.44; Br13 6.29 1.19 2.39; Br14 4.17 -1.61 2.26; Br15 3.78 3.75 2.49; Al(s) 1.06 1.67 -0.02; Zr(s) 3.56 1.20 -1.38; Al(s) 3.09 3.67 0.04; Al(s) 6.20 0.70 -0.19; Al(s) 4.15 -1.42 -0.20"}}, "run_times": ["a search for a fragment's poses with the learned potential PET-MAD (94 atoms): 1,311 s on 16 vCPUs (Intel Xeon).", "a search for a step's saddles with the learned potential PET-MAD (99 atoms): 5,361 s on 16 vCPUs (Intel Xeon).", "rev-vdW-DF2 search for a saddle and its ends in our DFT code, with the learned potential PET-MAD choosing the steps, 2 runs (99 atoms): 865 to 4,029 s each on 16 vCPUs (AMD EPYC).", "rev-vdW-DF2 relaxation of a slab in our DFT code (84 atoms): 34 s on 16 vCPUs (Intel Xeon).", "rev-vdW-DF2 single point on a slab in our DFT code, with a search for lower electronic states, 3 runs (84 to 99 atoms): 20 to 520 s each on 16 vCPUs (AMD EPYC, Intel Xeon).", "r²SCAN+rVV10 single point on a slab in our DFT code, with a search for lower electronic states, 2 runs (84 to 99 atoms): 112 to 470 s each on 16 vCPUs (AMD EPYC, Intel Xeon).", "optB88-vdW single point on a slab in our DFT code, with a search for lower electronic states, 2 runs (84 to 99 atoms): 48 to 71 s each on 16 vCPUs (AMD EPYC).", "RPBE single point on a slab in our DFT code, with a search for lower electronic states, 2 runs (84 to 99 atoms): 30 to 52 s each on 16 vCPUs (AMD EPYC, Intel Xeon).", "searches for saddles and their ends with a learned potential, and not DFT (99 atoms): 21 s on one shared H100.", "rev-vdW-DF2 force constants of an adsorbate by finite differences in our DFT code, 3 runs (99 atoms): 503 to 800 s each on 16 vCPUs (AMD EPYC, Intel Xeon)."]}